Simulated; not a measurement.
{"series": "Mo in place of Si at the dislocations of Si", "what_changes": "the dislocation", "about": "These values are gathered from the members' own records, and the series may have further members that aren't given here. A pair of members is compared in the methods that have both. The methods disagree on it if two put it in opposite orders, each by more than any stated margin, and it's otherwise too close to tell if one is within that margin. Signs are counted likewise. A percentage is null where the mean size is within the margin. Agreement between methods doesn't show that they're right.", "quantities": [{"quantity": "the binding energy at the best place found, with the Fermi level at mid-gap unless a note says otherwise, in eV (positive for attraction)", "methods_and_checks": ["Plane-wave PAW DFT, on periodic arrays of dislocations 1 to 4 nm apart. r²SCAN relaxed the structures, and the other methods are single points. This kind of calculation missed its small check against measurements. In Si, r²SCAN binds neutral O 44% and neutral B 90% more strongly than measured, and neutral Au 53% more weakly, though measurements average over sites. A weaker check of sites, mostly against images of nitride alloys, passed with 9 of 10: in eight cases in GaN, AlN and diamond (four from one experiment) r²SCAN puts the solute on the observed side of the core, as its size alone would, and in GaN it picks the dislocation that gathers more Al, but not the one that gathers more Mg. Binding energies in other hosts, and the charge levels, are unchecked."], "members": [{"member": "30° Shockley partial", "note": "Its record lists doubts.", "r²SCAN": 0.45, "HSE06": 0.47, "dielectric-dependent r²SCAN hybrid": 0.36}, {"member": "90° Shockley partial (double period)", "note": "Its charge is −1 at the core and 0 in the perfect crystal.", "r²SCAN": 0.77, "HSE06": 0.81, "dielectric-dependent r²SCAN hybrid": 0.71}, {"member": "90° Shockley partial (single period)", "note": "The main value in HSE06 and the dielectric-dependent r²SCAN hybrid is for another structure at the core, which was relaxed with 2 μB, while r²SCAN's has 0. Its record lists other doubts.", "r²SCAN": 1.06, "HSE06": 1.17, "dielectric-dependent r²SCAN hybrid": 1.06}, {"member": "Frank partial of interstitial type", "note": "The main value in the dielectric-dependent r²SCAN hybrid is for another structure at the core, which was relaxed with 2 μB, while r²SCAN's has 0.", "r²SCAN": 1.47, "HSE06": 1.59, "dielectric-dependent r²SCAN hybrid": 1.44}, {"member": "Frank partial of vacancy type", "note": "Its record lists doubts.", "r²SCAN": 1.71, "HSE06": 1.79, "dielectric-dependent r²SCAN hybrid": 1.61}, {"member": "perfect 60° dislocation (glide set)", "note": "In r²SCAN the clean cell would itself take up charge at that Fermi level, so the neutral line isn't the true reference there. Its record lists other doubts.", "r²SCAN": 0.98, "HSE06": 1.04, "dielectric-dependent r²SCAN hybrid": 0.91}, {"member": "perfect screw dislocation (glide set)", "r²SCAN": 1.03, "HSE06": 1.21, "dielectric-dependent r²SCAN hybrid": 1.05}], "agreement": {"margin": 0.03, "all methods": {"on_each_member's_sign": {"agree": 7, "disagree": 0}, "on_each_pair's_order": {"agree": 20, "disagree": 0, "too_close_to_tell": 1}}, "HSE06 against r²SCAN": {"on_each_member's_sign": {"agree": 7, "disagree": 0}, "on_each_pair's_order": {"agree": 20, "disagree": 0, "too_close_to_tell": 1}, "mean_difference": 0.0871, "mean_absolute_difference_as_percent_of_the_mean_size": 8.2, "mean_absolute_difference_in_changes_between_members_as_percent_of_their_mean_size": 13.1}, "dielectric-dependent r²SCAN hybrid against r²SCAN": {"on_each_member's_sign": {"agree": 7, "disagree": 0}, "on_each_pair's_order": {"agree": 20, "disagree": 0, "too_close_to_tell": 1}, "mean_difference": -0.0471, "mean_absolute_difference_as_percent_of_the_mean_size": 5.0, "mean_absolute_difference_in_changes_between_members_as_percent_of_their_mean_size": 11.0}}}]}